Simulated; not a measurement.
{"formula": "Ba5PtSe4", "space_group": "I4/mmm", "property": "phonon spectrum", "method": {"name": "harmonic phonons by finite displacements in r²SCAN+rVV10", "program": "The DFT code for the forces and phonopy 4.13 for the interpolation, with our own scripts for the force constants and sums", "known_error": "In our tests of r²SCAN on insulators without moments, the highest optical frequency at Γ, without any longitudinal shift, was typically 1.3% from the measured one (91 crystals) and the entropy at 298 K 1.2% (62), with nine in ten within about 6 and 4%, but one soft polar mode was 30% too low."}, "notes": ["The force constants are from frozen waves at 4 distinct wavevectors, on a superlattice that is at least 9 Å across.", "The LO–TO splitting is from Born charges and ε∞ found by perturbation theory with r²SCAN.", "The optical frequencies at Γ are without the shift of the longitudinal modes.", "On a superlattice under 10 Å across the displacements may be off by 5% or more, since it has few of the long waves on which they rest.", "The sums over the modes are given whether or not the crystal survives to each temperature, and leave out anharmonicity and thermal expansion.", "An instability between the calculated wavevectors could be missed, as could a weak one to a uniform strain.", "The Debye temperature is that of a Debye spectrum with the same mean frequency, and can lie far from the usual one, which rests on the sound waves.", "The dispersion's lines are in the reciprocal axes of the conventional cell, and run from Γ up to the wave that doubles the primitive cell. A point with * is interpolated, which is least sure for the lowest branches, and can make a real mode imaginary. At ζ = 0 the longitudinal modes have their shift for that direction. On a superlattice under 10 Å across, a low mode with * can be off by half or more, as one was in our test of HfVGe.", "Wavevectors q are in the reciprocal axes of the conventional cell.", "The values leave out spin–orbit coupling.", "The remaining notes are on the crystal's structure and ground state.", "The gap in r²SCAN+rVV10 is typically 20 to 30% too narrow, by our tests.", "With spin–orbit coupling a gap in r²SCAN+rVV10 is usually too narrow, so it needn't be nearer the real one than the gap without."], "values": {"has_imaginary_modes": false, "highest_frequency_cm-1": 170, "optical_frequencies_at_gamma_cm-1": [28, 28, 32, 32, 44, 44, 51, 51, 61, 61, 62, 77, 88, 91, 99, 118, 118, 120, 120, 120, 121, 121, 121, 122, 122, 144, 154], "highest_longitudinal_frequency_at_gamma_cm-1": 170, "frequencies_at_zone_boundary_cm-1": {"q = (0, 0, 1)": [16, 16, 17, 17, 37, 37, 37, 43, 43, 43, 51, 51, 61, 61, 77, 87, 99, 107, 118, 118, 120, 120, 121, 121, 122, 122, 123, 134, 161, 167], "q = (1/2, 1/2, 0)": [41, 41, 46, 59, 59, 60, 65, 66, 66, 69, 71, 75, 80, 80, 84, 87, 87, 89, 111, 113, 123, 124, 124, 126, 126, 127, 128, 128, 128, 128], "q = (1/2, 0, 1/2)": [45, 51, 56, 58, 61, 67, 69, 74, 78, 78, 79, 79, 79, 101, 109, 109, 111, 111, 112, 112, 112, 117, 118, 124, 126, 129, 137, 141, 143, 146]}, "dispersion_cm-1": {"(ζ, 0, 0)": {"ζ = 0": [0, 0, 0, 28, 28, 32, 32, 44, 44, 51, 51, 61, 62, 69, 77, 88, 91, 99, 118, 120, 120, 120, 121, 121, 121, 122, 122, 144, 154, 166], "ζ = 1/2*": [45, 51, 55, 57, 63, 64, 72, 72, 78, 78, 79, 79, 79, 101, 108, 109, 111, 111, 112, 112, 113, 114, 120, 123, 127, 128, 137, 141, 143, 146], "ζ = 1": [16, 16, 17, 17, 37, 37, 37, 43, 43, 43, 51, 51, 61, 61, 77, 87, 99, 107, 118, 118, 120, 120, 121, 121, 122, 122, 123, 134, 161, 167]}, "(ζ, ζ, 0)": {"ζ = 0": [0, 0, 0, 28, 28, 32, 32, 44, 44, 51, 51, 61, 62, 69, 77, 88, 91, 99, 118, 120, 120, 120, 121, 121, 121, 122, 122, 144, 154, 166], "ζ = 1/4*": [37, 38, 49, 53, 59, 62, 62, 69, 72, 72, 72, 76, 77, 89, 94, 97, 101, 102, 105, 107, 113, 122, 126, 127, 128, 129, 129, 134, 140, 144], "ζ = 1/2": [41, 41, 46, 59, 59, 60, 65, 66, 66, 69, 71, 75, 80, 80, 84, 87, 87, 89, 111, 113, 123, 124, 124, 126, 126, 127, 128, 128, 128, 128]}, "(0, 0, ζ)": {"ζ = 0": [0, 0, 0, 28, 28, 32, 32, 44, 44, 51, 51, 61, 61, 63, 77, 88, 98, 99, 118, 118, 120, 120, 121, 121, 121, 122, 122, 144, 154, 170], "ζ = 1/2*": [8, 8, 21, 23, 23, 35, 35, 44, 44, 51, 51, 56, 61, 61, 78, 87, 98, 103, 118, 118, 120, 120, 121, 121, 121, 122, 122, 139, 158, 169], "ζ = 1": [16, 16, 17, 17, 37, 37, 37, 43, 43, 43, 51, 51, 61, 61, 77, 87, 99, 107, 118, 118, 120, 120, 121, 121, 122, 122, 123, 134, 161, 167]}}, "density_of_states": {"bin_width_cm-1": 10, "percent_of_modes": [0, 0, 1, 3, 7, 7, 12, 13, 4, 6, 7, 11, 17, 5, 3, 2, 1]}, "mean_frequency_cm-1": 93, "mean_frequency_by_element_cm-1": {"Ba": 85, "Pt": 53, "Se": 111}, "debye_temperature_of_the_mean_frequency_K": 178, "widest_gap_cm-1": 0, "zero_point_energy_meV_per_atom": 17.2, "vibrational_free_energy_meV_per_atom": {"50 K": 16, "100 K": 8, "200 K": -24, "298 K": -67, "600 K": -244, "1000 K": -540}, "vibrational_entropy_J_per_K_mol_atoms": {"50 K": 8.9, "100 K": 21.5, "200 K": 37.4, "298 K": 47.1, "600 K": 64.4, "1000 K": 77.1}, "isochoric_heat_capacity_J_per_K_mol_atoms": {"50 K": 14.4, "100 K": 21.3, "200 K": 23.9, "298 K": 24.5, "600 K": 24.8, "1000 K": 24.9}, "isochoric_specific_heat_at_298_K_J_per_g_K": 0.204, "mean_on_site_force_constant_N_per_m": {"Ba": 66, "Pt": 35, "Se": 61}, "rms_displacement_along_one_axis_at_298_K_Å": {"Ba": 0.106, "Pt": 0.131, "Se": 0.105}, "rms_displacement_along_one_axis_at_0_K_Å": {"Ba": 0.04, "Pt": 0.042, "Se": 0.046}, "rms_displacement_by_axis_at_298_K_Å": {"Ba": {"c": 0.106, "perpendicular to c": 0.106}, "Pt": {"c": 0.115, "perpendicular to c": 0.138}, "Se": {"c": 0.107, "perpendicular to c": 0.104}}}, "structure": {"cell": {"a": 4.64, "c": 32.767}, "sites": [["Ba", "2a", 0, 0, 0], ["Ba", "4e", 0, 0, 0.1997], ["Ba", "4e", 0, 0, 0.4022], ["Pt", "2b", 0, 0, 0.5], ["Se", "4e", 0, 0, 0.0994], ["Se", "4e", 0, 0, 0.3009]], "relaxed_in": "r²SCAN+rVV10", "starting_structure": "a calculated one from the Alexandria database"}, "ground_state": {"method": "r²SCAN+rVV10", "program": "dft", "energy_above_hull_meV_per_atom": 42, "magnetic_order": "none"}, "notes_on_the_results": {"notes": ["The zone's boundary is listed only where a wave doubles the cell. The softest mode there has 50% of its kinetic energy on Ba, 35% on Pt and 15% on Se, and moves the atoms mostly perpendicular to c.", "The spectrum has no gap wider than 6 cm⁻¹."]}, "run_times": {"this_property": ["r²SCAN+rVV10 single point (10 atoms, 200 k-points): 30 s on 4 vCPUs (AMD EPYC).", "r²SCAN+rVV10 single point, 34 runs: from 18 s (10 atoms, 200 k-points) to 53 s (20 atoms, 100 k-points) on 16 vCPUs, summing to 22 min.", "r²SCAN DFPT permittivity and Born charges with their ground state (10 atoms, 49 k-points, 200-point k-mesh for the density and further k-points of its own for the field's response): 43 s on 16 vCPUs (AMD EPYC).", "phonopy, phonon spectrum and thermal properties from given force constants (10 atoms): 2 s on 4 vCPUs (AMD EPYC).", "phonopy, phonon density of states from given force constants (10 atoms): 2 s on 4 vCPUs (AMD EPYC).", "phonopy, phonon dispersion from given force constants (10 atoms): 2 s on 4 vCPUs (AMD EPYC).", "Together these used 6.1 vCPU-hours."]}}